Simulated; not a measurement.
{"formula": "Ir3Si4", "space_group": "Pnma", "property": "dilute substitutional solute", "of": {"solute": "As"}, "method": {"name": "r²SCAN supercell, relaxed in a fixed cell and corrected for its strain", "program": "dft", "known_error": "In pure non-magnetic metals, plain r²SCAN missed 22 measured heats of solution by 0.13 eV on average and up to 0.5, 32 changes of volume by 0.6 Å³ and up to 3.8, with transition metals' the worst, and 18 bindings with a vacancy by 0.07 eV and up to 0.2, and all three heats at saturation were 0.3 to 0.7 eV too high; no compound was checked."}, "notes": ["One atom of As took the place of one of Si or Ir in a supercell of 112 atoms that repeats every 9.4 Å, and the atoms were relaxed in the fixed cell. Each of seven unlike sites was calculated.", "An element's sites are numbered in the order in which the structure lists them.", "The values leave out spin–orbit coupling."], "structure": {"cell": {"a": 18.9, "b": 3.7, "c": 5.809}, "sites": [["Ir", "4c", 0.0314, 0.25, 0.1964], ["Ir", "4c", 0.1763, 0.25, 0.0012], ["Ir", "4c", 0.3262, 0.25, 0.107], ["Si", "4c", 0.1436, 0.25, 0.3884], ["Si", "4c", 0.27, 0.25, 0.7175], ["Si", "4c", 0.4092, 0.25, 0.4226], ["Si", "4c", 0.4503, 0.25, 0.9738]], "relaxed_in": "r²SCAN", "starting_structure": "a calculated one from the Materials Project"}, "values": {"replaces": "Si", "site": ["Si", "4c", 0.4092, 0.25, 0.4226], "heat_of_solution_from_its_element_eV": 0.68, "chemical_potential_of_the_replaced_atom_for_that_heat_from_its_element_eV": -0.45, "heat_of_solution_at_saturation_eV": 0.99, "change_of_volume_Å3_per_solute_atom": 3.5}, "ground_state": {"method": "r²SCAN", "program": "dft", "energy_above_hull_meV_per_atom": 0, "magnetic_order": "none"}, "notes_on_the_results": {"notes": ["Its heat of solution on Si3 is 0.68 eV, counted from black As (space group Cmce, not its usual form). That is for the growth of the host that favours the solute most, with a chemical potential, counted from the element at 0 K, of −0.45 eV for Si, in equilibrium with solid Ir₄Si₅ from the Materials Project. The heat would be 0.86 eV on Si2, 1.40 eV on Si1, 1.40 eV on Si4, 2.70 eV on Ir1, 3.73 eV on Ir2 and 3.75 eV on Ir3, in the growth that favours each. So those differences needn't be site preferences. The As prefers the site of Si3 to that of Ir1 by 2.11 eV where the host is grown poorest in Si, and the site of Si3 to that of Ir1 by 1.95 eV where it is poorest in Ir. At saturation the heat on Si3 is 0.99 eV, with chemical potentials, counted from the elements at 0 K, of −0.31 eV for As and −0.45 eV for Si, in equilibrium with solid Ir₄Si₅ from the Materials Project and solid IrAs₃ from the Materials Project. The higher the heat at saturation, the less dissolves.", "With the As on Si3, relaxing moves the nearest atoms: 6 Ir by 0.04 Å outwards on average; 1 Si by 0.10 Å outwards. The As stays on the site, and as nearest neighbours has 6 Ir at 2.43 to 2.74 Å and 1 Si at 2.81 Å. By the cell's stress and the host's bulk modulus, each atom of As would swell the crystal by 3.5 Å³, or 24% of a mean atom's volume. This state has no moments, and no run started with one on the solute.", "On Si2 the As would change the volume by +2.9 Å³, and has 6 Ir at 2.45 to 2.69 Å and 2 Si at 2.72 Å. On Si1 it would change the volume by +2.9 Å³, and has 4 Ir at 2.35 to 2.42 Å and 4 Si at 2.67 to 2.74 Å. On Si4 it would change the volume by +2.3 Å³, and has 4 Ir at 2.49 to 2.54 Å and 5 Si at 2.67 to 2.82 Å. On Ir1 it would change the volume by +8.3 Å³, ends 0.61 Å off the site, and has 5 Si at 2.30 to 2.48 Å.", "No site between the atoms was calculated. Each cell was relaxed again after the As had been pushed 0.3 Å off its place, so that no symmetry could hold it. That gained no more than 0.02 eV. A lower form may still have been missed. Zero-point motion and the entropy of vibrations are left out."]}, "run_times": {"this_property": ["Choice of a supercell, 2 runs: 2 to 3 s each on 16 vCPUs (AMD EPYC).", "r²SCAN single point (28 atoms, 432 k-points): 32 s on 16 vCPUs (AMD EPYC).", "r²SCAN single point, 16 runs: from 31 s (28 atoms, 432 k-points) to 8.4 min (112 atoms, 108 k-points) on 16 vCPUs (AMD EPYC), summing to 59 min.", "r²SCAN relaxation in a fixed cell, 21 runs (112 atoms, 16 k-points): from 79 s (4 steps) to 3.8 min (6 steps) on 16 vCPUs (AMD EPYC), summing to 48 min.", "Together these used 29 vCPU-hours.", "Its runs, timed or not, include those on the perfect crystal, but not any shared ones behind its elements' energies and its competing phases."]}}